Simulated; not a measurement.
{"formula": "YIr4Zn8", "space_group": "I4/mmm", "property": "Mössbauer parameters", "of": {"nucleus": "193Ir"}, "method": {"name": "r²SCAN", "program": "dft", "known_error": "These runs use's own PAW data, which differ from the ground state's."}, "notes": ["Spin–orbit coupling is left out, which can move the gradients at and beside Ir. In our tests it moved some heavy elements' by next to nothing, and Bi's in Bi₂Se₃ by over half."], "values": {"sites": {"Ir": {"isomer_shift_mm_per_s": -0.31, "quadrupole_splitting_mm_per_s": -4.39, "Vzz_1e21_V_per_m2": -28.5, "asymmetry": 0.06, "Vzz_axis": "along c (towards a neighbouring Ir)"}}}, "structure": {"cell": {"a": 8.498, "c": 5.578}, "sites": [["Y", "2a", 0, 0, 0], ["Ir", "8f", 0.25, 0.25, 0.25], ["Zn", "8i", 0.336, 0, 0], ["Zn", "8j", 0.2736, 0.5, 0]], "relaxed_in": "r²SCAN", "starting_structure": "a calculated one from the Alexandria database"}, "ground_state": {"method": "r²SCAN", "program": "dft", "energy_above_hull_meV_per_atom": 33, "magnetic_order": "none"}, "notes_on_the_results": {"notes": ["The parameters are for atoms at rest. Velocities are for the γ ray of 73 keV. The splitting has the sign of eQVzz, for the ground level's tabulated quadrupole moment Q of +751 mb (Stone, IAEA, INDC(NDS)-0833, 2021).", "By Löwdin's projections in the DFT code, Ir's d orbitals hold 8.49 electrons, and dxy + dx²−y² − (dxz + dyz)/2 − dz² is +0.12, with z along the axis of Vzz. These counts move charge from anions to cations, so they compare only between sites with like neighbours, and to about 0.03 electron. A positive imbalance makes Vzz more positive, but uneven p orbitals, which aren't counted, often outweigh it.", "The isomer shift is against Ir metal, from the density at the nucleus by a straight line that is fitted to the measured shifts of 7 sites. So few sites make the known error itself unsure, and five of them are complex ions, which we calculated in salts of our own choice."]}, "run_times": {"this_property": ["r²SCAN single point with electric field gradients (13 atoms, 1,215 k-points): 31 s on 4 vCPUs (Intel Xeon).", "r²SCAN single point with electric field gradients on a coarser k-mesh as a check (13 atoms, 500 k-points): 60 s on 4 vCPUs (Intel Xeon).", "r²SCAN single point (13 atoms, 500 k-points): 50 s on 4 vCPUs (AMD EPYC).", "Together these used 9.4 vCPU-minutes."]}}